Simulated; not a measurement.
{"formula": "BaVF5", "space_group": "C2/c", "property": "effective masses", "method": {"name": "r²SCAN+U without spin–orbit coupling or phonons, as the bare bands' conductivity masses, averaged over each edge's carriers at 300 K", "program": "The DFT code and BoltzTraP2 26.3.1"}, "notes": ["A carrier's mass is the harmonic mean over directions.", "The distance to the next band is the least at one k-point, among the states within 0.1 eV of the edge.", "The moments are held in their order, which a real crystal may have lost at 300 K. Another order, even of nearly the same energy, can halve or double a heavy mass.", "Values are capped at 50 mₑ. A heavier mass is only rough, and the interpolation's noise can make it far too light.", "These masses can depend strongly on the U, and with the same U two codes differed by a quarter in one of our tests. Real carriers in such a crystal may hop as small polarons, which are left out.", "Coordinates of k are in the reciprocal axes of the conventional cell.", "The remaining notes are on the crystal's structure and ground state.", "In our tests on five chlorides and bromides, the gap in r²SCAN with a U was up to 1.5 eV too narrow. We have tested no fluoride, whose gap may be several eV too narrow.", "r²SCAN+U can choose the wrong magnetic order, or give one to a crystal that really has none."], "caution": "Some of these results are doubtful; see the notes after them.", "values": {"electron_mass_mₑ": 43, "electron_masses_by_direction_mₑ": {"along a": 26, "along b": 32, "normal to the ab plane": "over 50"}, "electron_density_of_states_mass_mₑ": 21, "effective_density_of_conduction_states_at_300_K_per_cm3": 2.4e+21, "conduction_bottom_at": "zone-boundary point k = (0.5, 0.5, 0)", "distance_to_the_next_conduction_band_of_its_spin_eV": 1.18, "hole_mass_mₑ": "over 50", "hole_masses_by_direction_mₑ": {"along a": "over 50", "along b": "over 50", "normal to the ab plane": "over 50"}, "hole_density_of_states_mass_mₑ": 41, "effective_density_of_valence_states_at_300_K_per_cm3": 6.5e+21, "valence_top_at": "zone-boundary point k = (0.5, 0.5, 0)", "distance_to_the_next_valence_band_of_its_spin_eV": 0.27}, "structure": {"cell": {"a": 9.72, "b": 7.038, "c": 8.095, "beta": 114.36}, "sites": [["Ba", "4e", 0, 0.449, 0.25], ["V", "4a", 0, 0, 0], ["F", "4e", 0, 0.06, 0.25], ["F", "8f", 0.0132, 0.2714, 0.9709], ["F", "8f", 0.2124, 0.0193, 0.6071]], "relaxed_in": "r²SCAN+U (U = 1 eV on V)", "starting_structure": "a calculated one from the Alexandria database"}, "ground_state": {"method": "r²SCAN+U", "program": "dft", "energy_above_hull_meV_per_atom": 62, "magnetic_order": "antiferromagnetic"}, "notes_on_the_results": {"notes": ["The conduction band comes within 0.02 eV of its bottom at the zone-boundary point k = (0.5, 0.5, 0) too.", "Electrons, whose edge lies at the zone-boundary point k = (0.5, 0.5, 0): 26.3 mₑ along a, 31.9 along b and 33000 normal to the ab plane, with a harmonic mean of 43.2. Their band comes within 0.02 eV of that edge at the zone-boundary point k = (0.5, 0.5, 0), where the gap counts as direct. Their density-of-states mass, with all bands and valleys, is 20.9 mₑ. At the edge's own wavevector, the next band of its spin lies 1.30 eV higher. Among the states within 0.1 eV of the edge, that vertical distance falls to about 1.18 eV.", "Holes, whose edge lies at the zone-boundary point k = (0.5, 0.5, 0): 2100 mₑ along a, 4500 along b and 10000 normal to the ab plane, with a harmonic mean of 3700. Their density-of-states mass, with all bands and valleys, is 40.6 mₑ. At the edge's own wavevector, the next band of its spin lies 0.30 eV lower. Among the states within 0.1 eV of the edge, that vertical distance falls to about 0.27 eV.", "The gap of these bands, 1.91 eV, is well under HSE06's, 3.68, but HSE06 can overstate the gaps of such compounds, so either may be the nearer.", "The remaining notes are on the crystal's structure and ground state.", "The crystal lies 62 meV per atom above another structure of this formula, one built by analogy with a form of BaMnF₅, in space group P2_12_12_1."], "on_the_method": {"known_error": "We have no test on magnets or on bands as narrow as its electrons' and holes', whose masses depend strongly on the functional and the U, and whose real carriers often hop as small polarons."}}, "run_times": {"this_property": ["r²SCAN+U single point with band energies, 4 runs (14 atoms, 144 k-points, spin-polarised): from 22 s (bands at 24 k-points) to 53 s (bands at 320 k-points) on 16 vCPUs (AMD EPYC), summing to 2.6 min.", "BoltzTraP2, band interpolation and Boltzmann transport (14 atoms, 6 bands, 123 irreducible k-points): 5 s on 4 vCPUs (AMD EPYC).", "Together these used 41 vCPU-minutes."]}}